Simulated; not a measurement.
{"formula": "CoPt3", "space_group": "Pm-3m", "property": "the elastic constants, and the bulk, shear and Young's moduli", "method": {"name": "small strains, starting from the crystal as relaxed in revPBE", "program": "our DFT code", "run_in": "revPBE", "as_run": ["Our DFT code strained the relaxed crystal, in revPBE."], "in_general": "The cell is strained slightly along each independent direction, its atoms are relaxed, and the elastic constants are read from the stresses, in the ground state's own method and magnetic order. The moduli are Hill's means for a dense polycrystal at 0 K. They say how a perfect crystal gives at first, and nothing of when it yields or breaks. Our DFT code, VASP or ABINIT gives the forces and stresses, and our own scripts fit the constants to them. Outside our DFT code they also relax the atoms, and they correct VASP's stress for its cutoff."}, "notes": ["Our DFT code strained the relaxed crystal, in revPBE."], "structure": {"cell": {"a": 3.905}, "sites": [["Co", "1a", 0, 0, 0], ["Pt", "3c", 0, 0.5, 0.5]], "relaxed_in": "revPBE", "starting_structure": "a measured one from the Crystallography Open Database"}, "values": {"bulk_modulus_in_GPa": 218, "shear_modulus_in_GPa": 87, "Young's_modulus_in_GPa": 230}, "notes_on_the_results": {"notes": ["Elastic constants in GPa (atoms relaxed under strains of about 2%, averaged over magnetic domains): C₁₁ = 305, C₁₂ = 175, C₄₄ = 105.", "A polycrystal, by Hill's mean: bulk modulus 218 GPa, shear modulus 86.8 GPa, Young's modulus 230 GPa, Poisson's ratio 0.32."]}, "run_times": {"this_calculation": ["Our DFT code, revPBE relaxation in a fixed cell for the elastic constants, 5 runs (8 atoms, 2,601 k-points, spin-polarised, 1 step): 16 to 97 s each on 16 vCPUs, summing to 5.0 min."]}}